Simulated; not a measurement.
{"formula": "La3Zn4Ge2", "space_group": "C2/m", "property": "electric field gradients and quadrupole couplings", "method": {"name": "r²SCAN", "program": "dft", "known_error": "In our tests on 74 crystals, 83 quadrupole couplings of various elements lay typically 10% from the measured ones, and within 25% four times in five, though small ones can be far off."}, "notes": ["The gradients are for atoms at rest. Vzz is the tensor's principal value of largest size. A coupling is the size of eQVzz/h, for the isotope's tabulated quadrupole moment Q (Stone, IAEA, INDC(NDS)-0833, 2021). A site's number counts its element's sites in the structure's order."], "caution": "Some of these results are doubtful; see the notes after them.", "structure": {"cell": {"a": 11.418, "b": 4.328, "c": 8.717, "beta": 103.81}, "sites": [["La", "2a", 0, 0, 0], ["La", "4i", 0.3289, 0, 0.3452], ["Zn", "4i", 0.0296, 0, 0.367], ["Zn", "4i", 0.2572, 0, 0.9277], ["Ge", "4i", 0.3871, 0, 0.724]], "relaxed_in": "r²SCAN", "starting_structure": "a calculated one from the Alexandria database"}, "values": {"sites": {"La1": {"Vzz_1e21_V_per_m2": -5.33, "asymmetry": 0.86, "Vzz_axis": "at 16° to its shortest bond (to Zn)", "isotope": "139La", "quadrupole_coupling_size_MHz": 26.5, "highest_NQR_line_MHz": 5.24}, "La2": {"Vzz_1e21_V_per_m2": -4.19, "asymmetry": 0.33, "Vzz_axis": "along b", "isotope": "139La", "quadrupole_coupling_size_MHz": 20.9, "highest_NQR_line_MHz": 4.42}, "Zn1": {"Vzz_1e21_V_per_m2": 3.52, "asymmetry": 0.77, "isotope": "67Zn", "quadrupole_coupling_size_MHz": 10.4, "highest_NQR_line_MHz": 2.85}, "Zn2": {"Vzz_1e21_V_per_m2": 3.38, "asymmetry": 0.17, "isotope": "67Zn", "quadrupole_coupling_size_MHz": 9.98, "highest_NQR_line_MHz": 2.98}, "Ge": {"Vzz_1e21_V_per_m2": -5.92, "asymmetry": 0.24, "isotope": "73Ge", "quadrupole_coupling_size_MHz": 28.1, "highest_NQR_line_MHz": 4.66}}}, "ground_state": {"method": "r²SCAN", "program": "dft", "energy_above_hull_meV_per_atom": 15, "magnetic_order": "none"}, "notes_on_the_results": {"notes": ["At Zn1, Zn2 and Ge, a coarser mesh of k-points may change the gradient by up to a quarter, or by 0.04 × 10²¹ V/m² where it is small.", "Where the asymmetry is near 1, Vzz's sign and axis say little."]}, "run_times": {"this_property": ["r²SCAN single point with electric field gradients, 2 runs (9 atoms): 24 s (960 k-points) and 45 s (1,920 k-points) on 16 vCPUs (AMD EPYC)."]}}